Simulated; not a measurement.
{"formula": "TlAsF4", "space_group": "C2", "property": "effective masses", "method": {"name": "r²SCAN without spin–orbit coupling or phonons, as the bare bands' conductivity masses, averaged over each edge's carriers at 300 K", "program": "The DFT code and BoltzTraP2 26.3.1"}, "notes": ["A carrier's mass is the harmonic mean over directions.", "The distance to the next band is the least at one k-point, among the states within 0.1 eV of the edge.", "Spin–orbit coupling on its heavy atoms can change the masses markedly.", "Coordinates of k are in the reciprocal axes of the conventional cell.", "The remaining notes are on the crystal's structure and ground state.", "Without spin–orbit coupling, the gap in r²SCAN of a halide of Tl or Pb is typically about 10% too narrow.", "With spin–orbit coupling a gap in r²SCAN is usually too narrow, so it needn't be nearer the real one than the gap without."], "caution": "Some of these results are doubtful; see the notes after them.", "structure": {"cell": {"a": 7.922, "b": 4.746, "c": 6.311, "beta": 108.94}, "sites": [["Tl", "2a", 0, 0, 0], ["As", "2b", 0, 0.4923, 0.5], ["F", "4c", 0.1204, 0.5401, 0.8184], ["F", "4c", 0.1499, 0.7467, 0.4641]], "relaxed_in": "r²SCAN", "starting_structure": "a calculated one from the Alexandria database"}, "values": {"electron_mass_mₑ": 1.4, "electron_masses_by_direction_mₑ": {"along b": 1.0, "along c": 1.4, "normal to the bc plane": 2.1}, "electron_density_of_states_mass_mₑ": 1.4, "effective_density_of_conduction_states_at_300_K_per_cm3": 4.1e+19, "conduction_bottom_at": "zone-boundary point k = (1, 0, 0)", "distance_to_the_next_conduction_band_eV": 0.29, "hole_mass_mₑ": 3.1, "hole_masses_by_direction_mₑ": {"at 2° from the normal to the ab plane": 1.3, "at 2° from a": 12, "along b": 12}, "hole_density_of_states_mass_mₑ": 8.3, "effective_density_of_valence_states_at_300_K_per_cm3": 6e+20, "valence_top_at": "near k = (0, 0.19, 0)", "distance_to_the_next_valence_band_eV": 0.86}, "ground_state": {"method": "r²SCAN", "program": "dft", "energy_above_hull_meV_per_atom": 8, "magnetic_order": "none"}, "notes_on_the_results": {"notes": ["HSE06 puts the valence top at Γ, so the holes' masses may differ from these.", "The remaining notes are on the crystal's structure and ground state.", "The crystal lies 8 meV per atom above another structure of this formula, one built by analogy with a form of TlSbF₄, in space group P2_1/c."], "on_the_method": {"known_error": "We have no test on bands as narrow as its holes', whose masses depend strongly on the functional, and whose real carriers often hop as small polarons."}}, "run_times": {"this_property": ["r²SCAN single point with band energies, 6 runs (6 atoms, 96 k-points): from 8 s (bands at 1 k-point) to 30 s (bands at 320 k-points) on 4 vCPUs (Intel Xeon), summing to 2.0 min.", "BoltzTraP2, band interpolation and Boltzmann transport (6 atoms, 4 bands, 654 irreducible k-points): 8 s on 4 vCPUs (AMD EPYC).", "Together these used 8.7 vCPU-minutes."]}}